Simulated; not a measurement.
{"formula": "NbMnPd14", "space_group": "P4/mmm", "property": "relaxed structure and formation energy", "method": {"name": "r²SCAN", "program": "dft", "known_error": "On magnetic metals in our tests, it missed measured formation enthalpies by 0.08 eV per atom and volumes by 2% on average. Its competing phases and elements may have used any of our builds. Put on one zero, their energies agreed within 0.13 meV per atom in nine of ten, but about one magnetic run in fifty ended in another state."}, "notes": ["A learned potential took the relaxation's first steps, and DFT finished it. No distortion of lower symmetry was looked for, except any that an order of spins or orbitals brings, so the crystal may be unstable against one.", "The hull is built from a list of measured and predicted phases of these elements, in the same method. Most of those were relaxed by a learned potential and then loosely by DFT, which in a few left the potential's cell as it was.", "In our tests the cohesive energies of 22 transition metals missed by 0.4 eV per atom on average, and a compound carries its elements' errors in proportion.", "The states at the Fermi level are averaged over about 0.1 eV.", "A label such as Pd1 counts that element's sites, in the structure's order.", "The formation energy is relative to bcc Nb, antiferromagnetic δ-Mn (lower in r²SCAN than its usual form) and fcc Pd (ferromagnetic in r²SCAN, unlike the real metal; the moments lower that metal by about 10 meV per Pd atom).", "Our list of phases has no other structure of this formula, so none was compared.", "r²SCAN can give a metal moments that are too large, or that the real one lacks, and can choose the wrong order."], "caution": "Some of these results are doubtful; see the notes after them.", "values": {"formation_energy_eV_per_atom": -0.238, "energy_above_hull_meV_per_atom": 29, "cohesive_energy_eV_per_atom": 4.43, "band_gap_eV": 0.0, "states_at_fermi_level_per_eV_per_atom": 0.85, "unenhanced_sommerfeld_coefficient_mJ_per_K2_per_mol_of_atoms": 1.99, "density_g_per_cm3": 11.32, "volume_Å3_per_atom": 15.01, "magnetic_order": "ferromagnetic", "kind_of_order_is_decided_in_this_method": false, "net_moment_μB_per_formula_unit": 5.09, "dimensions_of_bonding": 3, "is_polar": false, "nearest_neighbours_Å": {"Nb–Pd": 2.73, "Pd–Pd": 2.73, "Mn–Pd": 2.74}, "neighbours": {"Nb": "12 Pd (8 at 2.73 and 4 at 2.78 Å) [cuboctahedron]", "Mn": "12 Pd (8 at 2.74 and 4 at 2.78 Å) [cuboctahedron]", "Pd1, Pd2 and Pd3": "12 Pd at 2.78 to 2.80 Å [cuboctahedron]", "Pd4": "8 Pd at 2.73 Å, 2 Nb at 2.78 Å and 2 Mn at 2.78 Å [cuboctahedron]", "Pd5": "1 Nb at 2.73 Å, 10 Pd at 2.73 to 2.80 Å and 1 Mn at 2.74 Å [cuboctahedron]"}, "shortest_distances_of_other_pairs_Å": {"Nb–Mn": 3.93}, "lowest_mixture_of_other_formulas": [{"formula": "NbPd8", "space_group": "I4/mmm", "share_of_atoms": 0.562, "formation_energy_eV_per_atom": -0.299, "structure_is_from": "OQMD"}, {"formula": "MnPd7", "space_group": "Fm-3m", "share_of_atoms": 0.25, "formation_energy_eV_per_atom": -0.198, "structure_is_from": "OQMD"}, {"formula": "MnPd5", "space_group": "Cmmm", "share_of_atoms": 0.188, "formation_energy_eV_per_atom": -0.261, "structure_is_by_analogy": true}], "energy_above_that_mixture_meV_per_atom": 29}, "structure": {"cell": {"a": 5.554, "c": 7.785}, "sites": [["Nb", "1a", 0, 0, 0], ["Mn", "1c", 0.5, 0.5, 0], ["Pd", "1b", 0, 0, 0.5], ["Pd", "1d", 0.5, 0.5, 0.5], ["Pd", "2e", 0, 0.5, 0.5], ["Pd", "2f", 0, 0.5, 0], ["Pd", "8r", 0.2486, 0.2486, 0.2443]], "relaxed_in": "r²SCAN", "before_relaxation": {"source": "a calculated one from the Alexandria database", "space_group": "P4/mmm", "cell": {"a": 5.613, "c": 7.82}, "sites": [["Nb", "1a", 0, 0, 0], ["Mn", "1c", 0.5, 0.5, 0], ["Pd", "1b", 0, 0, 0.5], ["Pd", "1d", 0.5, 0.5, 0.5], ["Pd", "2e", 0, 0.5, 0.5], ["Pd", "2f", 0, 0.5, 0], ["Pd", "8r", 0.2492, 0.2492, 0.2441]]}}, "notes_on_the_results": {"notes": ["The magnetic order is undecided, since the lowest states are too close to rank with confidence."]}, "run_times": {"relaxation_and_ground_state": ["The learned potential PET-OMat, first guess at the structure, which DFT may not use (16 atoms): 6 s on 4 vCPUs (AMD EPYC).", "r²SCAN single point, 3 runs (16 atoms, spin-polarised): from 20 s (36 k-points) to 36 s (192 k-points, light settings) on 4 vCPUs (Intel Xeon), summing to 92 s.", "r²SCAN single point, 12 runs (spin-polarised): from 5 s (16 atoms, 245 k-points, light settings) to 10 min (64 atoms, 216 k-points) on 16 vCPUs, summing to 16 min.", "r²SCAN relaxation, 3 runs (spin-polarised, 4 steps): from 10 s (16 atoms, 150 k-points) to 6.9 min (64 atoms, 216 k-points) on 16 vCPUs, summing to 8.9 min.", "r²SCAN single point with band energies (16 atoms, 864 k-points, bands at 100 k-points, spin-polarised): 34 s on 16 vCPUs (AMD EPYC).", "Together these used 7.0 vCPU-hours."]}}